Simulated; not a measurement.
{"formula": "CaLaAsSe", "space_group": "R3m", "property": "refractive index and optical absorption", "method": {"name": "r²SCAN+rVV10 by independent particles, moved to HSE06's gap, without excitons, local fields, phonons or spin–orbit coupling", "program": "dft", "known_error": "In our tests on 54 crystals with direct gaps over 1.2 eV, it missed the refractive index measured below the gap by 3% on average, while Abbe numbers were about a quarter too high, and absorption near the edge was often only half the measured."}, "notes": ["r²SCAN+rVV10 misplaces the f levels of La, so the transitions from or to them are unreliable.", "The onsets share the error of HSE06's gap. In our tests on 150 semiconductors to which it gave 1 to 4 eV, HSE06 missed the measured gap by 0.3 eV on average, and was up to about 1 eV too narrow in ionic ones.", "Coordinates of k are in the reciprocal axes of the conventional cell."], "caution": "Some of these results are doubtful; see the notes after them.", "structure": {"cell": {"a": 4.316, "c": 20.843}, "sites": [["Ca", "3a", 0, 0, 0], ["La", "3a", 0, 0, 0.4926], ["As", "3a", 0, 0, 0.7477], ["Se", "3a", 0, 0, 0.2493]], "relaxed_in": "r²SCAN+rVV10", "starting_structure": "a calculated one from the Alexandria database"}, "values": {"refractive_index_at_long_wavelengths": 2.84, "electronic_permittivity": 8.04, "refractive_index_at_589_nm": 3.48, "refractive_index_at_589_nm_by_polarisation": {"across c": 3.47, "along c": 3.5}, "birefringence_at_long_wavelengths": 0.088, "birefringence_at_589_nm": 0.035, "abbe_number": null, "onset_of_direct_absorption_at_1_per_μm_eV": 1.79, "onset_above_band_gap_eV": 0.49, "onset_of_direct_absorption_at_10_per_μm_eV": 2.03, "direct_absorption_at_589_nm_per_μm": 13, "efficiency_of_an_ideal_solar_cell_0.5_μm_thick_by_direct_absorption_percent": 17.9}, "ground_state": {"method": "r²SCAN+rVV10", "program": "dft", "energy_above_hull_meV_per_atom": 67, "magnetic_order": "none"}, "notes_on_the_results": {"notes": ["Every transition is moved up by 0.35 eV, which makes the least direct gap 1.79 eV, as in HSE06. The band gap in HSE06 is 1.29 eV, and without phonons nothing is absorbed between the two.", "The transition across r²SCAN+rVV10's least direct gap, at the zone-boundary point k = (0, 0.5, 1), is allowed: its Kane energy 2|p|²/m is 1.03 eV, as a mean over polarisations (1.5 across c and 0.00 along c).", "Some polarisation reaches 1 per μm at 1.79 eV, and at 1.88 eV all of them do, a spread of 0.10 eV. By axis, it is first reached at 1.79 eV across c and 1.88 eV along c.", "Up to 9 eV, the mean ε₂, smoothed by 0.1 eV, has peaks of 7.6 at 3.0 eV, 8.9 at 4.1 eV, 9.4 at 5.7 eV and 8.2 at 6.7 eV.", "Light of 589 nm lies above the direct gap, so the index there is the real part of a complex one, which we haven't tested and which can change fast with the wavelength. The mean index doesn't rise from 656 nm to 486, where it is 3.50 and 3.26, so it has no Abbe number.", "Sunlight (AM1.5G) offers 36.0 mA/cm² above the band gap of 1.29 eV, of which a film 500 nm thick on a mirror, with no reflection at its front, absorbs 19.8 by direct transitions. With only the radiative loss of a perfect absorber with that gap, a film's efficiency would be 17.9%. With so indirect a gap a real film also absorbs with a phonon's help, as silicon does, and could be far more efficient.", "Spin–orbit coupling, which is left out, narrows the band gap by 0.09 eV, and may move the onsets by as much.", "The remaining notes are on the crystal's structure and ground state.", "At its size, the gap in r²SCAN+rVV10 is typically 20 to 40% too narrow, by our tests, and can be under half the real one."]}, "run_times": {"this_property": ["HSE06 single point with band energies (4 atoms, 196 k-points, bands at 2 k-points): 29 s on 16 vCPUs (AMD EPYC).", "r²SCAN+rVV10 single point with independent-particle optics (4 atoms, 196 k-points, 64 bands, k·p interpolation between the k-points): 28 s on 4 vCPUs (AMD EPYC).", "r²SCAN+rVV10 single point with independent-particle optics (4 atoms, 196 k-points, 1 k-point for the optics, 24 empty bands): 19 s on 4 vCPUs (AMD EPYC).", "Together these used 11 vCPU-minutes."]}}